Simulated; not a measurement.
{"formula": "Sm(OH)2Cl", "space_group": "Pnma", "property": "lattice thermal conductivity", "of": {"temperature_K": 600}, "method": {"name": "the phonons' Boltzmann equation with three-phonon, four-phonon and isotope scattering, and wave-like tunnelling between branches, on forces from r²SCAN", "program": "Our DFT code, phono3py 4.13 and FourPhonon 1.3, with our own scripts for the force constants", "known_error": "In our tests near 300 K, some in PBEsol, crystals that were too anharmonic for this method or had imaginary modes came out at 0.3 to 4 times the measured value."}, "notes": ["Wavevectors q are in the reciprocal axes of the conventional cell.", "Our tests of these vibrations against measurement had no crystal with a partly filled 4f shell in the core.", "The remaining notes are on the crystal's structure and ground state.", "Sm is calculated as trivalent, with its 4f electrons held in the core, so their moment and levels are left out. Its PAW file is pslibrary's, regenerated with an added f projector that was set by agreement with VASP.", "Sm's empty 4f level may really lie below the conduction band, and narrow the gap.", "The gap in r²SCAN is usually too narrow, unless a real 4f level lies inside it."], "caution": "Some of these results are doubtful; see the notes after them.", "values": {"conductivity_W_per_m_K": null}, "structure": {"cell": {"a": 12.663, "b": 3.752, "c": 6.263}, "sites": [["Sm", "4c", 0.0609, 0.25, 0.2483], ["O", "4c", 0.0444, 0.25, 0.6332], ["O", "4c", 0.4184, 0.25, 0.5003], ["H", "4c", 0.1136, 0.25, 0.6988], ["H", "4c", 0.3475, 0.25, 0.4432], ["Cl", "4c", 0.2809, 0.25, 0.9092]], "relaxed_in": "r²SCAN", "starting_structure": "a measured one from the Crystallography Open Database"}, "ground_state": {"method": "r²SCAN", "program": "our DFT code", "energy_above_hull_meV_per_atom": 0, "magnetic_order_without_4f_moments": "none"}, "notes_on_the_results": {"notes": ["The conductivity isn't settled, since the calculation gives its phonons a mean width of 24.2% of their frequencies, counting none as over 100%, which is too wide for the method, whose limit is 8%. That width may be the method's error, since the crystal has stiff bonds, with phonons up to 3728 cm⁻¹, and where such bonds swing, as in a molecular ion, this method can overstate four-phonon scattering. Without four-phonon scattering, whose calculated rates are unsure once they are so high, the mean width would be 3.3%. The fitted force constants give no imaginary phonon.", "The solution itself came to 2.28 W/(m K), as a mean over directions. That and the figures below may be far off, and count as no values. In our tests, crystals that were too anharmonic mostly came out at 0.4 to 0.9 times their measured conductivities, but CuI at 4 times. The force constants were fitted to the forces in 58 randomly displaced supercells, with Born charges found by perturbation theory in our DFT code with r²SCAN.", "By direction, the solution came to 1.96 W/(m K) along a, 2.91 along b and 1.98 along c.", "The heat capacity is 2.74 MJ/(m³ K). In displacements as large as classical thermal motion's, the cubic forces are 25% of the harmonic ones. The strongest bonds set that figure, which says little of a loosely held atom. Over all the modes, most of which carry little heat, the phonons' widths are on average 24.2% of their frequencies, and would be 3.3% without four-phonon scattering. Four-phonon collisions make 27% of the scattering of those that carry the heat.", "Half of the heat is carried by phonons below 60 cm⁻¹, and nine tenths below 156, in a spectrum that reaches 3728 and whose widest gap runs from 828 to 3685. Half is carried by free paths of over 7.1 nm, in modes that hold 1.3% of the heat capacity. Half is carried by phonons that are faster than 2.3 km/s, and half by those that live longer than 2.7 ps. These medians follow whichever modes still carry the heat, so more scattering can raise them.", "By frequency, in steps of 50 cm⁻¹ from zero, the shares of the heat are 41, 29, 18, 4, 0, 1 and 2%, with 4% above 350. By branch, counted from the lowest at each wavevector, the first 6 carry 12, 14, 10, 18, 12 and 5%, and the other 66 together 30%.", "These are the 8 modes with the largest shares of the heat on this mesh of 273 wavevectors, each with its number of equivalent wavevectors, its frequency, speed and lifetime, and their joint share: branch 4 at q = (0, 1/13, 0), ×2, 37 cm⁻¹, 5.4 km/s, 21 ps, 6.4%; branch 2 at q = (1/3, 1/13, 0), ×4, 27 cm⁻¹, 2.3 km/s, 23 ps, 3.0%; branch 4 at q = (0, 1/13, 1/7), ×4, 51 cm⁻¹, 4.8 km/s, 5.6 ps, 2.6%; branch 5 at q = (1/3, 1/13, 1/7), ×8, 57 cm⁻¹, 4.1 km/s, 3.6 ps, 2.5%; branch 4 at q = (1/3, 0, 0), ×2, 35 cm⁻¹, 3.7 km/s, 11 ps, 2.3%; branch 2 at q = (0, 1/13, 0), ×2, 22 cm⁻¹, 3.1 km/s, 19 ps, 2.0%; branch 2 at q = (0, 0, 1/7), ×2, 24 cm⁻¹, 3.1 km/s, 16 ps, 1.9%; branch 1 at q = (1/3, 1/13, 0), ×4, 25 cm⁻¹, 2.7 km/s, 11 ps, 1.9%. The modes nearest Γ also stand for the longer waves that the mesh misses, so their shares, and those of the lowest frequencies, depend on the mesh. The four-phonon rates are sampled at random, so the lifetime and share of a mode that is scattered mostly that way can be far off.", "It would be 36% higher without four-phonon scattering, 1% higher with one isotope of each element, and 1% lower by relaxation times, which treat every collision as resisting the flow. Tunnelling between modes gives 35% of it, or 0.80 W/(m K), which is left out of the shares of the heat above. Our own correction for the longest sound waves, which phono3py's mesh samples poorly, gives 8% of the conductivity. In grains of 100 nm, whose walls scatter every phonon, it is 2.06 W/(m K), or 90% as much. That includes 0.80 W/(m K) of tunnelling, which was calculated again with the walls' scattering added to the modes' widths. Of the heat in those grains, tunnelling aside, half is carried below 69 cm⁻¹ and nine tenths below 164, and the lowest three branches carry 34%. With tunnelling, the conductivity within such a grain is 1.82 W/(m K) along a, 2.53 along b and 1.82 along c. Tunnelling isn't calculated again for the mean values without four-phonon scattering and with one isotope of each element, but is held at 0.80 W/(m K).", "By the fitted force constants, the lowest optical mode at Γ is 30 cm⁻¹, moving the atoms mostly along c, with 80% of its kinetic energy on Sm and 15% on O; and the lowest mode of the waves that double the cell, at q = (1/2, 0, 0), is 21 cm⁻¹, moving the atoms mostly along c, with 73% of its kinetic energy on Sm, 15% on O and 11% on Cl. Under 40 cm⁻¹ the fit can be off by tens of cm⁻¹, and can hide a weak instability. A mode can be low because its atoms are heavy, so these shares needn't show which atom is held most loosely.", "At 600 K its phonons are strongly damped. Heat then also shifts their frequencies, which is left out, and can change the value by a third or more. The widths and the four-phonon share may be too high, and the conductivity too low, since the crystal has stiff bonds, with phonons up to 3728 cm⁻¹, and where such bonds swing, as in a molecular ion, this method can overstate four-phonon scattering. The 4f levels of Sm, which scatter phonons and hold heat in a real crystal, are left out. Hydrogen's zero-point motion is large, and its effect on the force constants is left out. In our test, r²SCAN gave LiH 1.5 times its measured conductivity, and NaH 3 times a pressed pellet's.", "A separate calculation of its harmonic spectrum, by frozen waves, found no imaginary mode at its own wavevectors."]}, "run_times": {"this_property": ["Drawing of randomly displaced supercells: 2 s on 4 vCPUs (AMD EPYC).", "Our DFT code, r²SCAN single point, 56 runs: from 6 s (72 atoms, 4 k-points) to 21 s (120 atoms, 6 k-points) on 16 vCPUs (AMD EPYC), summing to 9.5 min.", "Our DFT code, r²SCAN single point, 6 runs (96 atoms, 2 k-points): 12 to 18 s each on 4 vCPUs (AMD EPYC), summing to 91 s.", "Our DFT code, r²SCAN DFPT permittivity and Born charges with their ground state (24 atoms, 30 k-points, 96-point k-mesh for the field's response in a reduced basis): 2.0 min on 16 vCPUs (AMD EPYC).", "phono3py and FourPhonon, phonon Boltzmann transport with three-phonon scattering and randomly sampled four-phonon processes, after a fit of force constants to given forces (24 atoms, 273 three-phonon q-points): 8.3 min on 16 vCPUs (AMD EPYC).", "Together these used 5.4 vCPU-hours."]}}